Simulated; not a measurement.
{"title": "On bare monoclinic ZrO₂(-111), SnCl₄ converts the oxide: one Zr atom leaves with Cl ligands, and the rest of the reagent stays", "sort": "conversion", "process": "A model of a step in thermal atomic layer etching. Materials and reagents are varied systematically, so this pair needn't be a known or workable etch.", "surface": "bare monoclinic ZrO₂(-111). The reacting atom is one of the top Zr atoms, chosen for its low coordination. It starts with 6 O as neighbours.", "notation": "Each energy is that of its equation's right side less the left, so it's negative where energy is released. What isn't in square brackets is a gas.", "series": [{"series": "On oxides, SnCl₄ converts the oxide: a metal atom leaves with Cl ligands, and the rest of the reagent stays", "what_changes": "the surface", "here": "bare monoclinic ZrO₂(-111)"}, {"series": "On bare monoclinic ZrO₂(-111), a reagent converts the oxide: one Zr atom leaves with Cl ligands, and the rest of the reagent stays", "what_changes": "the reagent", "here": "SnCl₄"}, {"series": "On bare monoclinic ZrO₂(-111), MCl₄ converts the oxide: one Zr atom leaves with Cl ligands, and the rest of the reagent stays", "what_changes": "the central atom M", "here": "Sn"}], "method": {"slab": "The slab was cut from the bulk crystal, with 3 trilayers, of which the lowest is held. Its back is bare and relaxed. For this record DFT relaxed all but the 36 held atoms of the slab's 108 (Zr₃₆O₇₂), in a periodic cell of 11.97 by 12.18 Å at 114° (1.33 nm²) that is 27.5 Å high.", "dft": "Plane-wave PAW DFT in our DFT code, with a cutoff of 570 eV (around which the plane waves fade out), the Γ point alone, Gaussian smearing of 0.02 eV and a dipole correction. Each gas is one molecule in a box, at the same cutoff. Structures were converged on r²SCAN+rVV10's own forces, to 0.03 eV/Å unless a doubt says otherwise, by our optimiser, in which a learned potential only chooses the next point. Each energy is then a single point with a search for lower electronic states, magnetic ones included. The values in HSE06-D3(BJ), rev-vdW-DF2, RPBE and ωB97M-V are such single points on r²SCAN+rVV10's structures, and not those methods' own minima or saddles. RPBE has no dispersion term, so can put a state that dispersion binds, as it does a large adsorbed molecule, far too high.", "search": "Each changed surface was searched with the potential PET-MAD-S 1.6, learned from r²SCAN without spin, with D3(BJ) added, in 432 relaxations from random starts, short hot dynamics, ligands placed anew and hops of anions. Only forms in which every ligand is whole and bonded to some metal atom or the new centre, and no other metal atom has moved by over 1.6 Å, were counted. Those counts include a deeper search, from new starts and with more moves of anions, for the surface with 1 Sn in place of its Zr atom. Molecules' shapes and spins were searched with the learned potential OrbMol-v2. DFT relaxed the lowest one or few of each, and its own lowest is given. A lower form may exist."}, "known_errors": ["This sort of step hasn't been checked against measurements on surfaces.", "A search with twice the effort and another seed led DFT to a form of one of the changed surfaces over 0.1 eV lower in 11 of 46 repeated cases (by up to 1.33 eV). Those repeats were made without any deeper search. On halides, slabs with 1.5 to 2.1 times the atoms changed 12 cases' energies by 0.076 eV on average (2.1% of their mean size), and by at most 0.22. VASP, on the same structures and where it found the same total moments, changed 26 cases' energies by 0.035 eV on average (1.3% of their mean size), and by at most 0.18. A finer k-mesh changed 24 cases' energies by 0.007 eV on average (0.2% of their mean size), and by at most 0.08.", "With two or more ligands on the atom, one search alone can miss a far lower form. ", "Molecules and crystals passed our check of the changes between like cases, against measured or tabulated enthalpies, which include the vibrations that these energies lack. r²SCAN+rVV10's mean errors, with their shares of the enthalpies' mean size, were 0.17 eV (5%) for 19 sublimations of halides, 0.10 eV (9%) for 13 gaseous dimers and adducts, 0.31 eV (33%) for 9 gas reactions that each exchange two to four F for Cl (half of it from InF₃ alone) and 0.33 eV (35%) for 4 reactions that form gaseous acetylacetonates. In the first two groups its values mostly lie above the enthalpies. On r²SCAN+rVV10's structures the four shares were 4, 8, 50 and 52% in HSE06-D3(BJ); 11, 10, 39 and 46% in rev-vdW-DF2; 43, 42, 41 and 53% in RPBE; 4, 5, 35 and 24% in ωB97M-V.", "Energies are electronic ones, extrapolated to no smearing, with no zero-point, thermal or entropy terms and no spin–orbit coupling. They hold for this slab and coverage, and the slab's size wasn't varied for this case.", "These are differences between minima. No barrier was calculated, nor any decomposition of the ligands, and each gas is the one written molecule, though some would condense or form larger ones.", "A conversion counts from the free reagent and the bare surface, so it includes the binding of all that stays. The merely adsorbed reagent may lie far lower, so a negative value doesn't show that the oxide is etched."], "values": [{"quantity": "energy of the conversion", "definition": "[the starting surface] + SnCl₄ → [the surface with 1 Sn in place of its Zr atom] + ZrCl₄", "eV": {"r²SCAN+rVV10": 1.74, "HSE06-D3(BJ)": 2.04, "rev-vdW-DF2": 1.77, "RPBE": 1.68, "ωB97M-V": 2.07}, "agreement": "The 4 methods with dispersion agree on the sign, and span 0.33 eV, or 19% of r²SCAN+rVV10's value. RPBE, without dispersion, has the same sign as r²SCAN+rVV10."}], "states": {"about": "All of these are r²SCAN+rVV10's, unless a key names another method. An atom's number is its place in the cell, and a bonded neighbour is any atom within about 1.3 times the sum of the covalent radii. A slab's gap and edges are those of the whole thin slab at its k-points, surface states and underside included, so they aren't the material's own. Where a molecule has no bound empty level, its LUMO is a state of its box. The dipole is the whole cell's, and is positive where its positive end is on top. Numbers differ from state to state. Positions are those of the reacting atom, its ligands and their bonded neighbours, or of the atoms around a vacancy, with the vacuum along +z.", "each": [{"state": "the starting surface", "formula": "Zr₃₆O₇₂", "bonded_neighbours_Å": {"Zr99": "O106 1.98, O75 2.00, O96 2.13, O78 2.26, O105 2.27, O102 2.28"}, "bonds_that_tie_it_to_the_surface_Å": {"Zr99": [1.98, 2.0, 2.13, 2.26, 2.27, 2.28]}, "bader_charges_e": {"Zr99": 2.65}, "gap_eV": {"r²SCAN+rVV10": 4.17, "HSE06-D3(BJ)": 5.26}, "band_edges_from_the_vacuum_eV": {"r²SCAN+rVV10": {"highest_filled": -6.88, "lowest_empty": -2.71}, "HSE06-D3(BJ)": {"highest_filled": -7.57, "lowest_empty": -2.31}}, "dipole_e_Å": 0.0, "positions_Å": "O75 -0.26 2.79 12.31; O78 -3.07 3.64 12.66; O96 0.11 5.24 13.88; Zr99 -1.19 3.55 13.91; O102 -2.42 1.66 14.27; O105 -2.34 5.45 14.36; O106 0.34 2.67 14.81"}, {"state": "SnCl₄", "formula": "SnCl₄", "bonded_neighbours_Å": {"Sn1": "Cl5 2.30, Cl4 2.30, Cl2 2.30, Cl3 2.30"}, "bader_charges_e": {"Sn1": 2.08, "Cl5": -0.52}}, {"state": "the surface with 1 Sn in place of its Zr atom", "formula": "SnZr₃₅O₇₂", "bonded_neighbours_Å": {"Sn108": "O105 2.02, O75 2.03, O96 2.13, O78 2.17, O104 2.19, O101 2.22"}, "bonds_that_tie_it_to_the_surface_Å": {"Sn108": [2.02, 2.03, 2.13, 2.17, 2.19, 2.22]}, "bader_charges_e": {"Sn108": 2.52}, "gap_eV": {"r²SCAN+rVV10": 3.7, "HSE06-D3(BJ)": 4.76}, "band_edges_from_the_vacuum_eV": {"r²SCAN+rVV10": {"highest_filled": -6.8, "lowest_empty": -3.11}, "HSE06-D3(BJ)": {"highest_filled": -7.53, "lowest_empty": -2.76}}, "dipole_e_Å": -0.05, "positions_Å": "O75 -0.26 2.73 12.29; O78 -3.04 3.66 12.66; O96 0.07 5.22 13.79; O101 -2.41 1.71 14.25; O104 -2.33 5.39 14.38; O105 0.33 2.71 14.80; Sn108 -1.25 3.56 13.86"}, {"state": "ZrCl₄", "formula": "ZrCl₄", "bonded_neighbours_Å": {"Zr1": "Cl5 2.32, Cl2 2.32, Cl4 2.32, Cl3 2.32"}, "bader_charges_e": {"Zr1": 2.35, "Cl2": -0.59, "Cl3": -0.59, "Cl4": -0.59, "Cl5": -0.59}, "homo_lumo_gap_eV": {"r²SCAN+rVV10": 5.3, "HSE06-D3(BJ)": 6.2}, "positions_Å": "Zr1 7.98 7.99 7.93; Cl2 9.73 6.72 7.08; Cl3 6.27 6.58 8.64; Cl4 8.74 9.26 9.72; Cl5 7.17 9.41 6.27"}]}, "run_times": ["r²SCAN+rVV10 relaxation in our DFT code, with the learned potential PET-MAD choosing the steps, 2 runs (108 atoms): 32 to 58 s each on 16 vCPUs (AMD EPYC, Intel Xeon).", "r²SCAN+rVV10 single point in our DFT code, with a search for lower electronic states, 2 runs (108 atoms): 66 to 256 s each on 16 vCPUs (AMD EPYC).", "search for low forms with the learned potential PET-MAD and D3(BJ), 3 runs (108 to 111 atoms): 1,559 to 4,303 s each on 16 vCPUs (AMD EPYC, Intel Xeon).", "search for low forms with the learned potential PET-MAD and D3(BJ), 2 runs (108 to 111 atoms): 1,792 to 2,085 s each on 32 vCPUs (AMD EPYC, Intel Xeon).", "rev-vdW-DF2 single point in our DFT code, with a search for lower electronic states, 2 runs (108 atoms): 32 to 66 s each on 16 vCPUs (AMD EPYC, Intel Xeon).", "RPBE single point in our DFT code, with a search for lower electronic states, 2 runs (108 atoms): 24 to 50 s each on 16 vCPUs (AMD EPYC).", "HSE06-D3(BJ) single point in our DFT code, with a search for lower electronic states (108 atoms): 20 s on one H200.", "ωB97M-V single point in our DFT code, with a search for lower electronic states (108 atoms): 36 s on one H200.", "search for a molecule's low forms with the learned potential OrbMol-v2, 2 runs (5 atoms): 11 to 13 s each on 8 vCPUs (AMD EPYC, Intel Xeon).", "r²SCAN+rVV10 relaxation of a molecule in our DFT code, with the learned potential OrbMol-v2 choosing the steps, 2 runs (5 atoms): 17 to 20 s each on 16 vCPUs (AMD EPYC).", "r²SCAN+rVV10 single point of a molecule in our DFT code, with a search for lower electronic states, 2 runs (5 atoms): 30 to 36 s each on 8 vCPUs (AMD EPYC).", "rev-vdW-DF2 single point of a molecule in our DFT code, with a search for lower electronic states, 2 runs (5 atoms): 20 s each on 8 vCPUs (AMD EPYC).", "RPBE single point of a molecule in our DFT code, with a search for lower electronic states, 2 runs (5 atoms): 10 to 12 s each on 8 vCPUs (AMD EPYC).", "HSE06-D3(BJ) single point of a molecule in our DFT code, with a search for lower electronic states, 2 runs (5 atoms): 11 to 12 s each on one H200.", "ωB97M-V single point of a molecule in our DFT code, with a search for lower electronic states (5 atoms): 11 s on one H200.", "HSE06-D3(BJ) single point in our DFT code, with a search for lower electronic states (108 atoms): 18 s on one H100.", "ωB97M-V single point in our DFT code, with a search for lower electronic states (108 atoms): 46 s on one H100.", "ωB97M-V single point of a molecule in our DFT code, with a search for lower electronic states (5 atoms): 21 s on one H100."]}